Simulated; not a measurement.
{"formula": "Li3Mn3TiO8", "space_group": "P-1", "property": "electric field gradients and quadrupole couplings", "method": {"name": "r²SCAN+U (U = 1.7 eV on Mn and 1.4 eV on Ti)", "program": "dft", "known_error": "In our tests on 74 crystals, none a known magnet or with a U, 83 quadrupole couplings lay typically 10% from the measured ones, but small ones can be far off, and in four salts with nearly degenerate d orbitals Fe's Mössbauer splittings were mostly 1.6 to 3 times too large."}, "notes": ["The gradients are for atoms at rest. Vzz is the tensor's principal value of largest size. A coupling is the size of eQVzz/h, for the isotope's tabulated quadrupole moment Q (Stone, IAEA, INDC(NDS)-0833, 2021). A site's number counts its element's sites in the structure's order.", "The gradients are those of the magnetic state, whose order, uneven filling of the orbitals or slight distortion can give a site a gradient or an asymmetry that the structure's symmetry forbids. Where it makes a site's atoms differ, the largest is given. An NQR line leaves out the hyperfine field of that order, which would split it.", "The remaining notes are on the crystal's structure and ground state.", "The crystal's structure is within 0.1 Å of space group C2/m.", "In our tests on oxides, the gap in r²SCAN with a U missed measured ones by 0.5 eV on average, and was about as often too wide as too narrow.", "r²SCAN+U can choose the wrong magnetic order, or give one to a crystal that really has none."], "caution": "The crystal's structure or ground state is in some doubt; see the notes after the results.", "structure": {"cell": {"a": 5.692, "b": 5.86, "c": 5.998, "alpha": 118.04, "beta": 118.26, "gamma": 90.18}, "sites": [["Li", "1a", 0, 0, 0], ["Li", "1d", 0.5, 0, 0], ["Li", "1g", 0, 0.5, 0.5], ["Mn", "1c", 0, 0.5, 0], ["Mn", "1e", 0.5, 0.5, 0], ["Mn", "1f", 0.5, 0, 0.5], ["Ti", "1b", 0, 0, 0.5], ["O", "2i", 0.2565, 0.7864, 0.5163], ["O", "2i", 0.2406, 0.2141, 0.4839], ["O", "2i", 0.2449, 0.7167, 0.99], ["O", "2i", 0.2263, 0.2522, 0.9527]], "relaxed_in": "r²SCAN+U (U = 1.7 eV on Mn and 1.4 eV on Ti)", "starting_structure": "a calculated one from the Materials Project"}, "values": {"sites": {"Li1": {"Vzz_1e21_V_per_m2": -0.088, "asymmetry": 0.12, "isotope": "7Li", "quadrupole_coupling_size_MHz": 0.085, "highest_NQR_line_MHz": 0.043}, "Li2": {"Vzz_1e21_V_per_m2": -0.086, "asymmetry": 0.17, "isotope": "7Li", "quadrupole_coupling_size_MHz": 0.083, "highest_NQR_line_MHz": 0.042}, "Li3": {"Vzz_1e21_V_per_m2": 0.08, "asymmetry": 0.55, "isotope": "7Li", "quadrupole_coupling_size_MHz": 0.078, "highest_NQR_line_MHz": 0.041}, "Mn1": {"Vzz_1e21_V_per_m2": 1.97, "asymmetry": 0.48, "Vzz_axis": "at 65° to its shortest bond (to O)", "isotope": "55Mn", "quadrupole_coupling_size_MHz": 15.7, "highest_NQR_line_MHz": 4.54}, "Mn2": {"Vzz_1e21_V_per_m2": 2.28, "asymmetry": 0.38, "Vzz_axis": "at 68° to its shortest bond (to O)", "isotope": "55Mn", "quadrupole_coupling_size_MHz": 18.2, "highest_NQR_line_MHz": 5.32}, "Mn3": {"Vzz_1e21_V_per_m2": -1.28, "asymmetry": 0.58, "Vzz_axis": "at 50° to its shortest bond (to O)", "isotope": "55Mn", "quadrupole_coupling_size_MHz": 10.2, "highest_NQR_line_MHz": 2.9}, "Ti": {"Vzz_1e21_V_per_m2": 7.0, "asymmetry": 0.49, "isotope": "49Ti", "quadrupole_coupling_size_MHz": 41.8, "highest_NQR_line_MHz": 8.73}, "O1": {"Vzz_1e21_V_per_m2": -4.41, "asymmetry": 0.78, "isotope": "17O", "quadrupole_coupling_size_MHz": 2.73, "highest_NQR_line_MHz": 0.748}, "O2": {"Vzz_1e21_V_per_m2": -4.44, "asymmetry": 0.79, "isotope": "17O", "quadrupole_coupling_size_MHz": 2.75, "highest_NQR_line_MHz": 0.752}, "O3": {"Vzz_1e21_V_per_m2": -3.2, "asymmetry": 0.6, "isotope": "17O", "quadrupole_coupling_size_MHz": 1.98, "highest_NQR_line_MHz": 0.561}, "O4": {"Vzz_1e21_V_per_m2": -3.82, "asymmetry": 0.22, "isotope": "17O", "quadrupole_coupling_size_MHz": 2.36, "highest_NQR_line_MHz": 0.702}}}, "ground_state": {"method": "r²SCAN+U", "program": "dft", "energy_above_hull_meV_per_atom": 66, "magnetic_order": "ferrimagnetic", "kind_of_order_is_decided_in_this_method": false}, "notes_on_the_results": {"notes": ["By Löwdin's projections, Mn1's d orbitals hold 5.07 electrons, and dxy + dx²−y² − (dxz + dyz)/2 − dz² is +0.18, with z along the axis of Vzz; Mn2's d orbitals hold 5.07 electrons, and dxy + dx²−y² − (dxz + dyz)/2 − dz² is +0.19, with z along the axis of Vzz; Mn3's d orbitals hold 5.08 electrons, and dxy + dx²−y² − (dxz + dyz)/2 − dz² is +0.15, with z along the axis of Vzz. These counts move charge from anions to cations, so they compare only between sites with like neighbours, and to about 0.03 electron. A positive imbalance makes Vzz more positive, but uneven p orbitals, which aren't counted, often outweigh it.", "The remaining notes are on the crystal's structure and ground state.", "The magnetic order is undecided, since the lowest states are too close to rank with confidence.", "The electrons with a U may settle in several states, and this is the lowest that a search found in this cell."]}, "run_times": {"this_property": ["r²SCAN+U single point with electric field gradients (15 atoms, 280 k-points, spin-polarised): 43 s on 16 vCPUs (Intel Xeon).", "r²SCAN+U single point (15 atoms, 280 k-points, spin-polarised): 45 s on 16 vCPUs (Intel Xeon).", "Together these used 23 vCPU-minutes."]}}